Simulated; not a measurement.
{"formula": "Sr2CaBN3", "space_group": "P4/mmm", "property": "point defect", "of": {"defect": "N on B's site"}, "method": {"name": "HSE06 supercell at one k-point, with the atoms held where r²SCAN left them after a search in PBEsol, and corrected for its size", "program": "VASP 6.6.1, with our DFT code for the band gap and the permittivities, and pydefect 0.10.1 for the correction"}, "notes": ["Charges from +2 to −2 were calculated, in a supercell of 56 atoms whose images lie 10.5 Å apart. There, at one mean-value k-point, away from Γ, VASP relaxed 14 defect structures with PBEsol, and then, with r²SCAN, the best at each charge that the defect held. A relaxation stops, often at its first step in the second functional, once it is predicted to gain under 4 meV more in the first or 8 meV in the second, and that gain is counted. One that runs out of steps may have up to 50 meV left. The size correction (after Kumagai and Oba) uses a static permittivity of 24 to 124 by axis.", "Only the nearest neighbours are listed, so longer bonds may be left out.", "The remaining notes are on the crystal's structure and ground state.", "The gap in r²SCAN is typically 20 to 30% too narrow, by our tests."], "caution": "Some of these results are doubtful; see the notes after them.", "structure": {"cell": {"a": 3.716, "c": 8.379}, "sites": [["Sr", "2g", 0, 0, 0.2849], ["Ca", "1c", 0.5, 0.5, 0], ["B", "1d", 0.5, 0.5, 0.5], ["N", "1a", 0, 0, 0], ["N", "2h", 0.5, 0.5, 0.3392]], "relaxed_in": "r²SCAN", "starting_structure": "a calculated one, made by putting other elements into a structure from the Materials Project or the Crystallography Open Database and relaxing it with the learned potential PET-OMat"}, "values": {"host_band_gap_eV": 1.7, "stable_charges": [0, -1], "further_charges_may_be_stable": true, "transition_levels": [{"charges": "0/-1", "above_valence_band_eV": 1.52, "below_conduction_band_eV": 0.18}]}, "ground_state": {"method": "r²SCAN", "program": "our DFT code", "energy_above_hull_meV_per_atom": 18, "magnetic_order": "none"}, "notes_on_the_results": {"notes": ["VASP then ran HSE06 on three of the defect's structures and on the perfect cell, with the atoms held. Those are the states that were stable in r²SCAN or might become so, and the hybrid hasn't tested any other charge. The valence-band top is the perfect cell's highest level, moved by r²SCAN's step from its k-point to the true top, and the gap of 1.7 eV is HSE06's by our DFT code.", "As the Fermi level rises through the gap, the defect's charge goes from 0 to −1. (0/−1) lies 1.52 eV above the valence-band top and 0.18 eV below the conduction-band bottom. No positive state was found to be stable in the gap.", "Counting from the valence-band top, the study from r²SCAN's energies, in the same gap, has (0/−1) at 1.39 eV.", "At a charge of 0, it has 2 N at 1.32 Å, where B had 2 N at 1.35 Å, and lies 0.6 Å off the site. At a charge of −1, with one unpaired electron and 69% of the atoms' spin on two N, it has 2 N at 1.41 Å, where B had 2 N at 1.35 Å, and lies 0.6 Å off the site.", "At a charge of −2, HSE06 leaves a force of 0.8 eV/Å, net of any in the perfect cell, on an atom of a localised state that misses being stable by 0.23 eV, so that state might gain up to some tenths of an eV by relaxing.", "The study in r²SCAN has this doubt. By a count of its electrons it could be a donor, but no run at a positive charge gave a state that is counted. r²SCAN's valence band lies above HSE06's, and may cover a donor level. So any level near that band may be wrong, and a positive charge may be stable."], "on_the_method": {"known_error": "This sort of defect wasn't checked systematically, but donors' levels deeper than 0.1 eV were 0.3 eV from measured ones on average, and anion vacancies' 0.5 eV."}}, "run_times": {"this_property": ["Our DFT code, r²SCAN single point (7 atoms, 72 k-points): 5 s on 4 vCPUs (AMD EPYC).", "Our DFT code, HSE06 single point with band energies (7 atoms, 128 k-points, bands at 1 k-point): 24 s on 16 vCPUs (AMD EPYC).", "Our DFT code, r²SCAN single point with band energies (7 atoms, 216 k-points, bands at 4 k-points): 5 s on 4 vCPUs (AMD EPYC).", "Our DFT code, r²SCAN DFPT Γ-point phonons, permittivity and Born charges with their ground state (7 atoms, 196 k-points, further k-points of its own for the field's response): 16 s on 16 vCPUs (AMD EPYC).", "Our DFT code, r²SCAN DFPT Γ-point phonons with their ground state (7 atoms, 768 k-points): 27 s on 16 vCPUs (AMD EPYC).", "pydefect, finite-size charge corrections, 16 runs: 2 to 4 s each on 4 vCPUs, summing to 42 s.", "Its runs, timed or not, include those on the perfect crystal, and the semilocal search for the defect's structures."]}}